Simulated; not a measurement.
{"formula": "C15H14BrNO4", "space_group": "P1", "property": "relaxed structure and formation energy", "method": {"name": "r²SCAN+rVV10", "program": "dft", "known_error": "On molecular and organic crystals with hydrogen in our tests, none with a Hubbard U, it put 14 formation energies 0.1 eV per atom below their measured enthalpies, and made volumes 5% too small, on average. Its competing phases and elements may have used any of our builds. Put on one zero, their energies agreed within 0.13 meV per atom in nine of ten, but about one magnetic run in fifty ended in another state."}, "notes": ["The hull is built from a list of measured and predicted phases of these elements, in the same method. Most of those were relaxed by a learned potential and then loosely by DFT, which in a few left the potential's cell as it was.", "The formation energy leaves out zero-point energy, which matters with so much hydrogen.", "The cohesive energy is relative to free atoms, and not to free molecules.", "An organic compound can lie far above the hull and still keep, since its bonds change only over high barriers.", "The groups are judged by their atoms' distances, and leave out bonds to metals.", "A label such as C1 counts that element's sites, in the structure's order.", "The formation energy is relative to graphite, H₂ molecules, O₂ molecules, N₂ molecules and solid Br₂.", "Our list of phases has no other structure of this formula, so none was compared.", "In a crystal of molecules, the gap in r²SCAN+rVV10 was typically 35 to 45% narrower than by G₀W₀ in our tests."], "values": {"formation_energy_eV_per_atom": -0.248, "energy_above_hull_meV_per_atom": 239, "cohesive_energy_eV_per_atom": 4.99, "band_gap_eV": 4.54, "gap_is_direct": false, "least_direct_gap_eV": 4.6, "density_g_per_cm3": 1.78, "volume_Å3_per_atom": 9.39, "magnetic_order": "none", "covalent_groups_of_non_metals_per_formula_unit": {"C15H14BrNO4": 1}, "dimensions_of_bonding": 0, "is_polar": true, "nearest_neighbours_Å": {"C–H": 1.08, "C–O": 1.2, "C–N": 1.35, "C–C": 1.38, "C–Br": 1.97}, "neighbours": {"C1": "1 H at 1.09 Å, 1 N at 1.45 Å and 2 C at 1.54 Å", "C2": "1 H at 1.09 Å, 1 O at 1.45 Å and 2 C at 1.54 Å", "C3": "2 H at 1.09 Å (108° apart), 1 N at 1.47 Å and 1 C at 1.52 Å (N–C–C 107°)", "C4": "1 H at 1.09 Å, 2 C at 1.52 and 1.54 Å (C–C–C 110°) and 1 Br at 1.97 Å", "C5 and C7": "1 H at 1.09 Å and 3 C at 1.51 to 1.56 Å", "C6": "2 O at 1.20 and 1.36 Å (121° apart) and 1 C at 1.51 Å", "C8": "2 H at 1.09 Å (107° apart) and 2 C at 1.54 and 1.56 Å (C–C–C 110°)", "C9, C10, C11, C13 and C15": "1 H at 1.08 to 1.09 Å and 2 C at 1.38 to 1.39 Å (C–C–C 119 to 120°)", "C12": "2 C at 1.38 and 1.39 Å and 1 O at 1.39 Å", "C14": "2 O at 1.22 and 1.37 Å and 1 N at 1.35 Å", "H1, H2, H3, H4, H5, H6, H7, H8, H9, H10, H11, H12, H13 and H14": "1 C at 1.08 to 1.09 Å", "O1 and O4": "2 C at 1.36 to 1.45 Å (109 to 117° apart)", "O2 and O3": "1 C at 1.20 to 1.22 Å", "N": "3 C (1 at 1.35, 1 at 1.45 and 1 at 1.47 Å)", "Br": "1 C at 1.97 Å"}, "lowest_mixture_of_other_formulas": [{"formula": "C", "share_of_atoms": 0.414}, {"formula": "H2O", "space_group": "R-3", "share_of_atoms": 0.343, "formation_energy_eV_per_atom": -1.067, "structure_is_from": "the Materials Project"}, {"formula": "NH4Br", "space_group": "P-43m", "share_of_atoms": 0.171, "formation_energy_eV_per_atom": -0.6, "structure_is_from": "the Materials Project"}, {"formula": "CH4", "space_group": "I-43m", "share_of_atoms": 0.071, "formation_energy_eV_per_atom": -0.258, "structure_is_from": "the Materials Project"}], "energy_above_that_mixture_meV_per_atom": 239}, "measured": ["Measured at 150 K: a = 6.283 Å, b = 7.551 Å, c = 8.088 Å, α = 93.44°, β = 106.67° and γ = 109.01° (Kohari et al., The Journal of organic chemistry, 2014; COD 4030028). The relaxed volume is 4.0% smaller. In the measured cell, the relaxed fractional coordinates put every atom but H within 0.07 Å of its measured place, and every H within 0.25 Å. A measured place of H is often rough, above all where it was found with X-rays, which hardly see H and put it too near the atom that it is bonded to.", "Measured: volume 9.79 Å³/atom (150 K, diffraction)."], "structure": {"cell": {"a": 6.172, "b": 7.47, "c": 8.001, "alpha": 93.6, "beta": 107.5, "gamma": 108.41}, "sites": [["C", "1a", 0, 0, 0], ["C", "1a", 0.0008, 0.1768, 0.9111], ["C", "1a", 0.1517, 0.1911, 0.3044], ["C", "1a", 0.179, 0.358, 0.0458], ["C", "1a", 0.2537, 0.0032, 0.0079], ["C", "1a", 0.2595, 0.0571, 0.8303], ["C", "1a", 0.3211, 0.3024, 0.2128], ["C", "1a", 0.445, 0.1706, 0.1574], ["C", "1a", 0.4919, 0.6335, 0.6378], ["C", "1a", 0.5608, 0.7748, 0.5392], ["C", "1a", 0.6091, 0.5017, 0.6713], ["C", "1a", 0.7494, 0.7825, 0.4772], ["C", "1a", 0.7999, 0.5128, 0.6089], ["C", "1a", 0.8125, 0.8805, 0.2168], ["C", "1a", 0.8722, 0.6545, 0.5122], ["H", "1a", 0.059, 0.2775, 0.3486], ["H", "1a", 0.2527, 0.1466, 0.4215], ["H", "1a", 0.2839, 0.8682, 0.0216], ["H", "1a", 0.3015, 0.4482, 0.9864], ["H", "1a", 0.3485, 0.6293, 0.691], ["H", "1a", 0.456, 0.4303, 0.3034], ["H", "1a", 0.4729, 0.8797, 0.5142], ["H", "1a", 0.5244, 0.1134, 0.2734], ["H", "1a", 0.5531, 0.3912, 0.7466], ["H", "1a", 0.5933, 0.2511, 0.1137], ["H", "1a", 0.8213, 0.1818, 0.8455], ["H", "1a", 0.8931, 0.4108, 0.6348], ["H", "1a", 0.8553, 0.871, 0.9172], ["H", "1a", 1.0203, 0.6657, 0.4626], ["O", "1a", 0.1044, 0.1528, 0.774], ["O", "1a", 0.3822, 0.0315, 0.7458], ["O", "1a", 0.6697, 0.7305, 0.1211], ["O", "1a", 0.8286, 0.9309, 0.389], ["N", "1a", 0.9734, 0.0224, 0.1731], ["Br", "1a", 0.0057, 0.5208, 0.102]], "relaxed_in": "r²SCAN+rVV10", "before_relaxation": {"source": "a measured one from the Crystallography Open Database", "space_group": "P1", "cell": {"a": 6.283, "b": 7.551, "c": 8.088, "alpha": 93.44, "beta": 106.67, "gamma": 109.01}, "sites": [["C", "1a", 0, 0, 0], ["C", "1a", 0.0011, 0.1736, 0.9112], ["C", "1a", 0.1437, 0.1895, 0.2988], ["C", "1a", 0.1768, 0.3542, 0.0429], ["C", "1a", 0.2492, 0.0047, 0.0074], ["C", "1a", 0.2562, 0.0561, 0.831], ["C", "1a", 0.3107, 0.2989, 0.2056], ["C", "1a", 0.434, 0.1707, 0.1524], ["C", "1a", 0.4919, 0.6381, 0.6341], ["C", "1a", 0.5622, 0.7752, 0.5357], ["C", "1a", 0.601, 0.5069, 0.6666], ["C", "1a", 0.7437, 0.7817, 0.4717], ["C", "1a", 0.7862, 0.5148, 0.6024], ["C", "1a", 0.8125, 0.8797, 0.2127], ["C", "1a", 0.859, 0.6524, 0.5056], ["H", "1a", 0.0641, 0.2673, 0.3358], ["H", "1a", 0.2315, 0.1516, 0.4012], ["H", "1a", 0.2695, 0.883, 0.0237], ["H", "1a", 0.2914, 0.4268, 0.9891], ["H", "1a", 0.3699, 0.6344, 0.6787], ["H", "1a", 0.4306, 0.4134, 0.2852], ["H", "1a", 0.4867, 0.8628, 0.5129], ["H", "1a", 0.505, 0.1212, 0.2532], ["H", "1a", 0.5511, 0.4133, 0.7312], ["H", "1a", 0.5595, 0.2437, 0.1097], ["H", "1a", 0.8415, 0.1784, 0.8631], ["H", "1a", 0.8612, 0.4269, 0.6249], ["H", "1a", 0.8772, 0.8842, 0.9242], ["H", "1a", 0.9838, 0.6588, 0.4634], ["O", "1a", 0.1069, 0.1516, 0.7755], ["O", "1a", 0.3772, 0.0307, 0.7471], ["O", "1a", 0.6751, 0.7306, 0.1208], ["O", "1a", 0.824, 0.9292, 0.3837], ["N", "1a", 0.9689, 0.0207, 0.1708], ["Br", "1a", 0.0033, 0.5124, 0.096]]}}, "notes_on_the_results": {"notes": ["DFT reaches this structure both by itself and after a learned potential has taken the relaxation's first steps. No distortion of lower symmetry was looked for, except any that an order of spins or orbitals brings, so the crystal may be unstable against one.", "The strongest bonds, judged by their lengths, form separate C₁₅H₁₄O₄NBr groups, and the shortest contact between those is H–H at 2.39 Å. Between atoms other than H it is O–Br at 3.00 Å.", "No moments survive from a start with parallel spins.", "The band gap is indirect, from the zone-boundary point k = (0.5, −0.5, 0) to the zone-boundary point k = (−0.5, 0.5, 0.5). The least direct gap lies at the zone-boundary point k = (−0.5, 0.5, 0.5). Here k is in the reciprocal axes of the conventional cell."]}, "run_times": {"relaxation_and_ground_state": ["The learned potential PET-MAD, first guess at the structure, which DFT may not use (35 atoms): 26 s on 4 vCPUs (AMD EPYC).", "r²SCAN+rVV10 single point, 2 runs (35 atoms, 36 k-points, spin-polarised): 21 to 23 s each on 16 vCPUs (Intel Xeon).", "r²SCAN+rVV10 relaxation, 3 runs (35 atoms): from 25 s (120 k-points, 2 steps) to 40 s (36 k-points, 13 steps) on 16 vCPUs (Intel Xeon), summing to 96 s.", "r²SCAN+rVV10 single point with band energies, 3 runs (35 atoms, 36 k-points): from 14 s (bands at 15 k-points) to 33 s (bands at 146 k-points) on 16 vCPUs (Intel Xeon), summing to 69 s.", "Together these used 57 vCPU-minutes."]}}